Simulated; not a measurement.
{"formula": "YGaO3", "space_group": "Pnma", "property": "vacancy", "of": {"defect": "O vacancy", "site": ["O", "4c", 0.4651, 0.25, 0.6057], "charge": 0}, "method": {"name": "r²SCAN supercell, relaxed in a fixed cell", "program": "dft", "known_error": "In 25 pure metals the vacancy's energy was 0.3 eV from the measured one on average and up to 1.1 eV off, and O's in twelve oxides 0.8 eV and up to 1.9; no alloy or metallic compound was checked, and of magnetic compounds only two oxides, whose O vacancies were 0.3 and 0.9 eV too high."}, "notes": ["It is in a supercell of 80 atoms that repeats every 10.5 Å.", "In the compound the chemical potential of O is at most its element's, and wherever it is lower, the vacancy costs less by as much.", "Only the neutral defect was calculated, though in a crystal with a gap a charged one may cost less.", "An element's sites are numbered in the order in which the structure lists them.", "The remaining notes are on the crystal's structure and ground state.", "The gap in r²SCAN is typically 20 to 30% too narrow, by our tests."], "values": {"formation_energy_with_its_atom_put_in_its_element_eV": 5.86, "the_same_with_no_atom_moved_eV": 6.03, "element_as": "O₂ molecules", "change_of_net_moment_muB": 0.0}, "structure": {"cell": {"a": 5.536, "b": 7.545, "c": 5.256}, "sites": [["Y", "4c", 0.0671, 0.25, 0.4821], ["Ga", "4a", 0, 0, 0], ["O", "4c", 0.4651, 0.25, 0.6057], ["O", "8d", 0.197, 0.5543, 0.6952]], "relaxed_in": "r²SCAN", "starting_structure": "a calculated one from the Materials Cloud three-dimensional crystals database, as copied in the data set Massive Atomic Diversity"}, "ground_state": {"method": "r²SCAN", "program": "dft", "energy_above_hull_meV_per_atom": 31, "magnetic_order": "none"}, "notes_on_the_results": {"notes": ["Of the sites that DFT relaxed, the cheapest is O1.", "Relaxing moves the nearest atoms: 2 Ga by 0.15 Å inwards on average; 2 Y by 0.04 Å outwards on average.", "The crystal's gap in r²SCAN is 4.81 eV, and the vacancy leaves 2.0 electrons in it, about 2.2 eV above the valence band.", "A learned potential (PET-OMat) gave DFT its first guesses, and found no other low minimum by pushing the atoms around this vacancy. Also relaxed: O2, 0.03 eV higher (its largest move is Ga's 0.29 Å and its highest filled level lies about 2.2 eV above the valence band)."]}, "run_times": {"this_property": ["The learned potential PET-OMat, relaxations of a supercell with a vacancy (79 atoms, 2 defect positions): 64 s on 16 vCPUs (AMD EPYC).", "r²SCAN relaxation in a fixed cell, 3 runs (8 k-points): from 21 s (80 atoms, 5 steps) to 48 s (79 atoms, 9 steps) on 16 vCPUs (AMD EPYC), summing to 93 s.", "r²SCAN single point, 8 runs (79 atoms): from 15 s (8 k-points) to 60 s (3×3×3 k-mesh) on 16 vCPUs (AMD EPYC), summing to 4.1 min.", "r²SCAN single point, 2 runs (20 atoms): 7 s (32 k-points) and 13 s (108 k-points) on 4 vCPUs (AMD EPYC).", "Together these used 1.8 vCPU-hours.", "Its runs, timed or not, include those on the perfect crystal, but not any shared ones behind its element's energy."]}}